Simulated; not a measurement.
{"material": "amorphous La₀.₈Si₀.₂O₁.₆ on monolayer WS₂", "family": "amorphous insulators on monolayer channels", "design": {"channel": "WS2", "host": "La", "guest": "Si", "share": 0.2, "nitrogen": 0}, "what": "band alignment of amorphous La₀.₈Si₀.₂O₁.₆ and monolayer WS₂, as the mean of 16 stacks", "method": "A stack is periodic, with one perfect trigonal prismatic sheet of 12 formula units between the two faces of a film of the insulator. The film was melted and quenched alone by the learned potential PET-MAD, with every mass set to 25 u, and four hydrogens on each face, which extra anions balance (two H₂O in an oxide). Restraints kept it within 21 Å, the anions apart, and each hydrogen on an anion near its face. That potential, with D3's dispersion, laid the sheet on the film and set the stack's height. Then r²SCAN+rVV10 relaxed its atoms for up to about eight steps at Γ, and r²SCAN at one other k-point lined up the sheet and the film's middle by the potentials at their atoms. The insulator's edges are medians over 6 cells of the glass alone, which PET-MAD quenched and r²SCAN relaxed. They are from PBE0 with 1/ε∞ of exact exchange, in one snapshot of PET-MAD's zero-point and 300 K vibrations. The sheet is cut from the 2H crystal, as r²SCAN+rVV10 relaxes that. Its edges are the free sheet's in HSE06, each moved as spin–orbit coupling moves r²SCAN's. The code is our DFT code, but for the crystal, the spin–orbit shifts and the glass's ε∞, which are VASP's. The optical permittivity is from r²SCAN in VASP.", "check_against_measurements": {"summary": "This method failed its check, against 20 barriers for holes by photoemission on MoS₂ and WS₂ of one or more layers. A change of insulator was 1.31 eV off (root mean square), where 0.5 was allowed and predicting no change gives 1.28. The values were 1.0 eV off, and the worst, one each of TiO₂ and ZnO, 2.5 eV. Three changes of channel on silica were 0.95 eV off, against 0.57. Six conduction edges by internal photoemission were from 0.4 eV too low to 1.4 eV too high. These figures are from before hydrogen was tethered to the anions in the melt. The channel's gap, which the barrier for electrons subtracts, is unchecked, as are the density, the permittivity and the bonds.", "properties": {}}, "caveats": ["The barriers rest on the dipoles of the film's faces, which the potential and the assumed amount of hydrogen set, and the standard errors leave that out. The potential feels no long-range field, and nothing keeps a film unpolarised. So a stack's barriers are for the film's middle, between faces whose own can differ by 2 eV. An insulator that is grown on a sheet may meet it quite differently, and its screening of the sheet's gap isn't included.", "A stack has a gap if r²SCAN gives it over 0.3 eV at its one k-point. The others are averaged in, and the mean is unsound if they are the majority.", "By our own rule, a cell is partly crystallised if its cations' strongest Bragg peak is over half a perfect crystal's. Glassy ones have 0.15 to 0.4 of it, and some lie between.", "The hybrid's gaps of these glasses can miss those of real films by about 2 eV either way. Silica's is 9.9 eV against a measured 8.9 (Afanas'ev and Stesmans, 2000).", "The quick quench leaves defects in some films, such as molecules of water, or silicon with under four anions."], "percent_of_stacks_with_a_gap": 100.0, "channel_gap_ev": 2.09, "values": {"electron_barrier_ev": 3.402, "hole_barrier_ev": 0.341, "insulator_gap_ev": 5.833, "density_g_cm3": 5.597, "optical_permittivity": 3.793}, "standard_errors_of_sampling": {"electron_barrier_ev": 0.081, "hole_barrier_ev": 0.082, "insulator_gap_ev": 0.046, "density_g_cm3": 0.043, "optical_permittivity": 0.048}, "standard_deviation_between_stacks_ev": 0.291, "with_the_glass_edges_from": {"r2scan": {"electron_barrier_ev": 2.71, "hole_barrier_ev": -0.661}, "hse06": {"electron_barrier_ev": 3.088, "hole_barrier_ev": 0.019}, "dielectric_dependent_pbe0_at_rest": {"electron_barrier_ev": 3.472, "hole_barrier_ev": 0.481}}, "partly_crystallised_but_counted_with_the_rest": {"stacks": "0 of 16", "cells_of_the_glass": "1 of 6"}, "estimate_for_four_sheets": {"how": "No such stack was calculated. Four free sheets' edges are placed by the potentials at their outermost sheet's atoms, in the monolayer's line-up. They are from a 6×6 k-mesh, which can widen the gap by about 0.1 eV.", "electron_barrier_ev": 3.437, "hole_barrier_ev": 0.722, "channel_gap_ev": 1.674}, "definitions": "The barrier for holes is the channel's valence edge less the insulator's, and that for electrons is the insulator's conduction edge less the channel's. By our own rule, the glass's valence edge passes over one filled level for every 20 anions, which in oxides usually puts it 0.2 to 0.7 eV under the highest, and with nitrogen can put it further. Its conduction edge passes over up to as many empty levels that are spread over fewer than ten atoms.", "run_times": ["r²SCAN and HSE06 on the channel in our DFT code, 2 runs (3 to 12 atoms): 22 to 28 s each on 16 vCPUs (AMD EPYC, Intel Xeon).", "melt, quench and vibrations of the glass with PET-MAD, 6 runs (91 atoms): 763 to 1,144 s each on 4 vCPUs (Intel Xeon).", "r²SCAN relaxation of the glass in our DFT code, 6 runs (91 atoms): 180 to 575 s each on 16 vCPUs (AMD EPYC, Intel Xeon).", "levels of the glass in our DFT code, once with HSE06 and twice with dielectric-dependent PBE0, 6 runs (91 atoms): 192 to 446 s each on 16 vCPUs (AMD EPYC, Intel Xeon).", "melt and quench of the film with PET-MAD, 16 runs (116 atoms): 871 to 2,004 s each on 4 vCPUs (AMD EPYC, Intel Xeon).", "relaxation of the sheet on the film with PET-MAD and D3, 16 runs (152 atoms): 375 to 626 s each on 4 vCPUs (AMD EPYC).", "r²SCAN+rVV10 relaxation of the stack in our DFT code, 16 runs (152 atoms): 110 to 312 s each on 16 vCPUs (AMD EPYC, Intel Xeon)."]}